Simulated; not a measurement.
{"formula": "Hf2TiNiPd3As4", "space_group": "Pm", "property": "orbital make-up of the electronic states", "method": {"name": "r²SCAN, with Löwdin's projections of the states", "program": "our DFT code", "known_error": "In our tests on 61 crystals, our DFT code and VASP agreed within 0.05 eV on a centre and 1 point on a share nine times in ten, but another choice of orbitals often changes a share by 10 to 60% of itself, and typically moves a centre by 0.1 eV, or by 0.3 for an early metal's d and 0.7 for a metal's p."}, "notes": ["Our DFT code projects the states on free atoms' orbitals, made orthogonal by Löwdin's method, and our own script averages over energy, so counts and shares are approximate.", "A shell's centre is the mean energy of the middle 80% of its filled states, over all its element's atoms, and its marks are the means around their 10% and 90% points. Its count includes its share of the bonds, so a formally empty shell has one too.", "Energies are from the Fermi level, and states are counted down to −12 eV, or −17 for Hf 5d, Ti 3d, As 4s and As 4p. A shell may have gaps between its marks, so its centre is a mean and needn't be a level. Weight in a distant band can pull a mark far out, and the centre too.", "Densities of states are of both spins, and are converged to about 5%, except beside narrow peaks and in dips. Those at the Fermi level are averaged over about 0.1 eV, so beside a steep edge they take in its tail.", "The rest of the states lies in shells that aren't named, such as most elements' outer s, or in no orbital, as between the atoms. Most metals' empty p shells aren't projected on, so their neighbours' counts and shares take in part of that weight.", "These states are calculated without spin–orbit coupling, which would split Hf 5d."], "caution": "The crystal's structure or ground state is in some doubt; see the notes after the results.", "structure": {"cell": {"a": 6.473, "b": 3.839, "c": 7.487, "beta": 90.03}, "sites": [["Hf", "1a", 0, 0, 0], ["Hf", "1b", 0.0816, 0.5, 0.3819], ["Ti", "1a", 0.5107, 0, 0.8665], ["Ni", "1a", 0.9128, 0, 0.6336], ["Pd", "1a", 0.4056, 0, 0.2554], ["Pd", "1b", 0.1663, 0.5, 0.7492], ["Pd", "1b", 0.7011, 0.5, 0.1199], ["As", "1a", 0.3186, 0, 0.574], ["As", "1a", 0.7966, 0, 0.3321], ["As", "1b", 0.298, 0.5, 0.0591], ["As", "1b", 0.7668, 0.5, 0.78]], "relaxed_in": "r²SCAN", "starting_structure": "a calculated one from the Open Quantum Materials Database"}, "values": {"filled_shells": {"Hf 5d": {"electrons_per_atom": 3.0, "centre_eV": -3.27, "lower_mark_eV": null, "upper_mark_eV": -0.8}, "Ti 3d": {"electrons_per_atom": 2.9, "centre_eV": -2.25, "lower_mark_eV": -6.1, "upper_mark_eV": -0.6}, "Ni 3d": {"electrons_per_atom": 8.9, "centre_eV": -2.11, "lower_mark_eV": -4.0, "upper_mark_eV": -0.9}, "Pd 4d": {"electrons_per_atom": 9.2, "centre_eV": -3.96, "lower_mark_eV": -5.8, "upper_mark_eV": -1.8}, "As 4s": {"electrons_per_atom": 1.6, "centre_eV": -12.11, "lower_mark_eV": -13.1, "upper_mark_eV": -7.1}, "As 4p": {"electrons_per_atom": 3.8, "centre_eV": -4.26, "lower_mark_eV": -6.6, "upper_mark_eV": -1.2}}, "states_at_the_fermi_level_per_eV_per_atom": 0.11, "mean_states_per_eV_per_atom_in_ranges_from_the_fermi_level": {"−1.5 to 0 eV": 0.53, "−0.3 to 0 eV": 0.15, "0 to 0.3 eV": 0.29, "0 to 1.5 eV": 0.6}, "shares_at_the_fermi_level_percent": {"Ti 3d": 30, "Hf 5d": 22, "As 4p": 19, "Pd 4d": 12, "Ni 3d": 12, "As 4s": 1, "the rest": 5}, "states_at_the_fermi_level_per_eV_per_atom_of_its_element": {"Hf 5d": 0.14, "Ti 3d": 0.38, "Ni 3d": 0.14, "Pd 4d": 0.052, "As 4s": 0.003, "As 4p": 0.059}}, "ground_state": {"method": "r²SCAN", "program": "our DFT code", "energy_above_hull_meV_per_atom": 19, "magnetic_order": "none"}, "notes_on_the_results": {"notes": ["Part of Hf 5d lies far down, among the s bands, which pull its lower mark down to −8.5 eV, so that isn't given as a value.", "Within 1.5 eV of the Fermi level the density of states, per eV and atom and averaged over about 0.1 eV, is highest (0.97) at +1.20 eV. Within 1.5 eV of the Fermi level it is lowest (0.11) at −0.05 eV.", "The remaining notes are on the crystal's structure and ground state.", "The ground state's bands, in r²SCAN, touch or overlap only slightly, and that functional can close a real gap."]}, "run_times": {"this_property": ["Our DFT code, r²SCAN single point with density of states (11 atoms, 270 k-points, 1,530-point k-mesh for the density of states): 2.5 min on 16 vCPUs (Intel Xeon)."]}}